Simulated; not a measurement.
{"formula": "TaSe2", "space_group": "P-1", "property": "relaxed structure and formation energy", "method": {"name": "r²SCAN+rVV10", "program": "dft", "known_error": "On layered crystals in our tests, it missed measured formation enthalpies by 0.08 eV per atom and volumes by 1.9% on average. Its competing phases and elements may have used any of our builds. Put on one zero, their energies agreed within 0.13 meV per atom in nine of ten, but about one magnetic run in fifty ended in another state."}, "notes": ["A learned potential took the relaxation's first steps, and DFT finished it. No distortion of lower symmetry was looked for, except any that an order of spins or orbitals brings, so the crystal may be unstable against one.", "The values with spin–orbit coupling rest on a further run, with no atom moved and the spins started along c. All the others leave it out.", "The hull is built from a list of measured and predicted phases of these elements, in the same method. Most of those were relaxed by a learned potential and then loosely by DFT, which in a few left the potential's cell as it was.", "In our tests the cohesive energies of 22 transition metals missed by 0.4 eV per atom on average, and a compound carries its elements' errors in proportion.", "The states at the Fermi level are averaged over about 0.1 eV.", "A label such as Ta1 counts that element's sites, in the structure's order.", "A crystal with this formula and space group has been made, but this one began from another, predicted structure, and needn't have the same arrangement of atoms.", "The formation energy is relative to bcc Ta and trigonal Se."], "caution": "Some of these results are doubtful; see the notes after them.", "values": {"formation_energy_eV_per_atom": -0.918, "energy_above_hull_meV_per_atom": 21, "cohesive_energy_eV_per_atom": 5.5, "band_gap_eV": 0.0, "states_at_fermi_level_per_eV_per_atom": 0.28, "unenhanced_sommerfeld_coefficient_mJ_per_K2_per_mol_of_atoms": 0.66, "density_g_per_cm3": 8.44, "volume_Å3_per_atom": 22.24, "magnetic_order": "ferromagnetic", "kind_of_order_is_decided_in_this_method": false, "net_moment_μB_per_formula_unit": 0.06, "formation_energy_with_spin_orbit_eV_per_atom": -0.915, "band_gap_with_spin_orbit_eV": 0.0, "states_at_fermi_level_with_spin_orbit_per_eV_per_atom": 0.29, "dimensions_of_bonding": 2, "is_polar": false, "nearest_neighbours_Å": {"Ta–Se": 2.51}, "neighbours": {"Ta1": "6 Se (2 at 2.61 and 4 at 2.63 Å) and 6 Ta (2 at 3.23, 2 at 3.41 and 2 at 3.42 Å) [TaSe₆ octahedron, angles 81 to 99°]", "Ta2": "6 Se (2 at 2.51, 2 at 2.55 and 2 at 2.70 Å) and 3 Ta (1 at 3.23 and 2 at 3.44 Å) [TaSe₆ octahedron, angles 83 to 105°]", "Ta3": "6 Se at 2.56 to 2.64 Å and 5 Ta at 3.18 to 3.44 Å [TaSe₆ octahedron, angles 83 to 103°]", "Se1 and Se5": "3 Ta at 2.55 to 2.70 Å", "Se2, Se3 and Se4": "3 Ta at 2.51 to 2.63 Å"}, "lowest_mixture_of_other_formulas": [{"formula": "Ta7Se12", "space_group": "C2/m", "share_of_atoms": 0.704, "formation_energy_eV_per_atom": -0.915, "structure_is_by_analogy": true}, {"formula": "TaSe3", "space_group": "P2_1/m", "share_of_atoms": 0.296, "formation_energy_eV_per_atom": -0.762, "structure_is_from": "the Materials Project"}], "energy_above_that_mixture_meV_per_atom": -48}, "measured": ["Measured on TaSe2 (P63/mmc): Sommerfeld coefficient 1.5 mJ/(K² mol of atoms) (with the Fermi surface partly gapped by charge-density waves, from the heat capacity).", "Measured on Se2Ta (phase not stated): band gap 0 eV (a metal, no gap).", "Measured on TaSe2 (P63/mmc): band gap 0 eV (a metal, no gap).", "Measured on TaSe2 (2H, P63/mmc): density 8.66 g/cm³.", "Measured on TaSe2 (2H, P63/mmc): density 8.669 g/cm³.", "Measured on TaSe2 (P63/mmc): volume 21.67 Å³/atom (diffraction).", "Measured on TaSe2 (P63/mmc): volume 21.58 Å³/atom (diffraction)."], "structure": {"cell": {"a": 6.047, "b": 7.214, "c": 8.7, "alpha": 109.43, "beta": 109.73, "gamma": 90.72}, "sites": [["Ta", "1a", 0, 0, 0], ["Ta", "2i", 0.1831, 0.3688, 0.3691], ["Ta", "2i", 0.4103, 0.8188, 0.8184], ["Se", "2i", 0.0913, 0.7425, 0.5015], ["Se", "2i", 0.1269, 0.6441, 0.9135], ["Se", "2i", 0.2758, 0.1622, 0.8907], ["Se", "2i", 0.3208, 0.0337, 0.3038], ["Se", "2i", 0.4928, 0.5444, 0.3055]], "relaxed_in": "r²SCAN+rVV10", "before_relaxation": {"source": "a calculated one from the Alexandria database", "space_group": "P-1", "cell": {"a": 6.058, "b": 7.636, "c": 9.04, "alpha": 112.68, "beta": 108.84, "gamma": 90.87}, "sites": [["Ta", "1a", 0, 0, 0], ["Ta", "2i", 0.1803, 0.367, 0.3673], ["Ta", "2i", 0.4101, 0.8149, 0.8147], ["Se", "2i", 0.0945, 0.7333, 0.5049], ["Se", "2i", 0.124, 0.6534, 0.9092], ["Se", "2i", 0.2819, 0.1511, 0.897], ["Se", "2i", 0.3163, 0.0422, 0.2984], ["Se", "2i", 0.4961, 0.5371, 0.3116]]}}, "notes_on_the_results": {"notes": ["Another state ties with parallel spins, which are shown by convention.", "Through its 6 Se, each Ta shares edges with 6 Ta.", "The strongest bonds, judged by their lengths, form layers, and the shortest contact between those is Se–Se at 3.54 Å.", "The crystal lies 21 meV per atom above another structure of this formula, a measured one (COD 2310532) in space group P6_3/mmc. That structure has a formation energy of −0.938 eV per atom and 22.2 Å³ per atom, and is listed with 6 atoms in its primitive cell. On its own mesh of k-points, that structure's gap is zero in r²SCAN+rVV10 (a full calculation may find another magnetic order, and a gap that differs by about 1 eV).", "The magnetic order is undecided, since the lowest states are too close to rank with confidence. DFT often gives a metal weak moments that the real one lacks, so this one's may not be real.", "Its electrons could fill whole bands, but these overlap the next by at least 1.08 eV."]}, "run_times": {"relaxation_and_ground_state": ["The learned potential PET-MAD, first guess at the structure, which DFT may not use (15 atoms): 20 s on 4 vCPUs (AMD EPYC).", "r²SCAN+rVV10 single point, 10 runs: from 6 s (15 atoms, 112 k-points, light settings) to 78 s (30 atoms, 60 k-points, spin-polarised, light settings) on 16 vCPUs, summing to 5.7 min.", "r²SCAN+rVV10 relaxation, 5 runs (15 atoms): from 28 s (120 k-points, 9 steps) to 3.1 min (288 k-points, 8 steps) on 16 vCPUs, summing to 9.6 min.", "r²SCAN+rVV10 single point with band energies (15 atoms, 288 k-points, bands at 403 k-points, spin-polarised): 60 s on 16 vCPUs (AMD EPYC).", "r²SCAN+rVV10 single point with density of states (15 atoms, 64 k-points, 512-point k-mesh for the density of states, spin-polarised): 24 s on 16 vCPUs (AMD EPYC).", "r²SCAN+rVV10+SOC single point with density of states (15 atoms, 64 k-points, 512-point k-mesh for the density of states): 4.8 min on 16 vCPUs (Intel Xeon).", "Together these used 5.7 vCPU-hours."]}}